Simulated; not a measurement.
{"formula": "K3SrF7", "space_group": "Cm", "property": "effective masses", "method": {"name": "r²SCAN without spin–orbit coupling or phonons, as the bare bands' conductivity masses, averaged over each edge's carriers at 300 K", "program": "The DFT code and BoltzTraP2 26.3.1"}, "notes": ["A carrier's mass is the harmonic mean over directions.", "The distance to the next band is the least at one k-point, among the states within 0.1 eV of the edge.", "The moments are held in their order, which a real crystal may have lost at 300 K. Another order, even of nearly the same energy, can halve or double a heavy mass.", "Values are capped at 50 mₑ. A heavier mass is only rough, and the interpolation's noise can make it far too light.", "Coordinates of k are in the reciprocal axes of the conventional cell.", "The remaining notes are on the crystal's structure and ground state.", "Where the moments lie on non-metals, the gap in r²SCAN can be far narrower than a hybrid functional's.", "r²SCAN can choose the wrong magnetic order, or give one to a crystal that really has none."], "caution": "Some of these results are doubtful; see the notes after them.", "values": {"electron_mass_mₑ": 27, "electron_masses_by_direction_mₑ": {"at 13° from the normal to the bc plane": 14, "at 13° from c": 26, "along b": "over 50"}, "electron_density_of_states_mass_mₑ": 19, "effective_density_of_conduction_states_at_300_K_per_cm3": 2.1e+21, "conduction_bottom_at": "zone-boundary point k = (0, 0, 0.5)", "distance_to_the_next_conduction_band_of_its_spin_eV": "over 5", "hole_mass_mₑ": 45, "hole_masses_by_direction_mₑ": {"at 7° from [10−1]": 23, "at 13° from [101]": 45, "along b": "over 50"}, "hole_density_of_states_mass_mₑ": 32, "effective_density_of_valence_states_at_300_K_per_cm3": 4.5e+21, "valence_top_at": "Γ", "distance_to_the_next_valence_band_of_its_spin_eV": 0.08}, "structure": {"cell": {"a": 8.982, "b": 9.471, "c": 6.785, "beta": 131.61}, "sites": [["K", "2a", 0, 0, 0], ["K", "4b", 0.0046, 0.2801, 0.5736], ["Sr", "2a", 0.5733, 0, 0.1439], ["F", "2a", 0.3788, 0, 0.2622], ["F", "2a", 0.6575, 0, 0.8815], ["F", "2a", 0.9034, 0, 0.544], ["F", "4b", 0.0998, 0.2429, 0.262], ["F", "4b", 0.4, 0.2234, 0.8789]], "relaxed_in": "r²SCAN", "starting_structure": "a calculated one from the Alexandria database"}, "ground_state": {"method": "r²SCAN", "program": "dft", "energy_above_hull_meV_per_atom": 82, "magnetic_order": "antiferromagnetic"}, "notes_on_the_results": {"notes": ["Electrons, whose edge lies at the zone-boundary point k = (0, 0, 0.5): 14.2 mₑ at 13° from the normal to the bc plane, 26.4 at 13° from c and 420 along b, with a harmonic mean of 27.1. Their density-of-states mass, with all bands and valleys, is 19.0 mₑ. At the edge's own wavevector, the next band of its spin lies 7.31 eV higher. Among the states within 0.1 eV of the edge, that vertical distance falls to about 5.71 eV.", "The valence band comes within 0.02 eV of its top at the zone-boundary point k = (0, 0, 0.5) too.", "Holes, whose edge lies at Γ: 22.7 mₑ at 7° from [10−1], 44.7 at 13° from [101] and 1700 along b, with a harmonic mean of 44.8. Their band comes within 0.02 eV of that edge at the zone-boundary point k = (0, 0, 0.5), where the gap counts as direct. Their density-of-states mass, with all bands and valleys, is 31.6 mₑ. At the edge's own wavevector, the next band of its spin lies 0.14 eV lower. Among the states within 0.1 eV of the edge, that vertical distance falls to about 0.08 eV.", "The gap of these bands, 0.86 eV, is well under HSE06's, 2.68, so their edges may be other states than the real ones, or have other shapes."], "on_the_method": {"known_error": "We have no test on magnets or on bands as narrow as its electrons' and holes', whose masses depend strongly on the functional, and whose real carriers often hop as small polarons."}}, "run_times": {"this_property": ["r²SCAN single point with band energies, 5 runs (11 atoms, 192 k-points, spin-polarised): from 32 s (bands at 1 k-point) to 65 s (bands at 320 k-points) on 16 vCPUs (Intel Xeon), summing to 3.9 min.", "BoltzTraP2, band interpolation and Boltzmann transport (11 atoms, 16 bands, 391 irreducible k-points): 9 s on 4 vCPUs (Intel Xeon).", "Together these used 63 vCPU-minutes."]}}